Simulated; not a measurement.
{"formula": "V4Cr3", "space_group": "R-3m", "property": "electric field gradients and quadrupole couplings", "method": {"name": "r²SCAN", "program": "dft", "known_error": "In our tests on 74 crystals, none a known magnet or with a U, 83 quadrupole couplings lay typically 10% from the measured ones, but small ones can be far off, and in four salts with nearly degenerate d orbitals Fe's Mössbauer splittings were mostly 1.6 to 3 times too large."}, "notes": ["The gradients are for atoms at rest. Vzz is the tensor's principal value of largest size. A coupling is the size of eQVzz/h, for the isotope's tabulated quadrupole moment Q (Stone, IAEA, INDC(NDS)-0833, 2021). A site's number counts its element's sites in the structure's order.", "The gradients are those of the magnetic state, whose order, uneven filling of the orbitals or slight distortion can give a site a gradient or an asymmetry that the structure's symmetry forbids. Where it makes a site's atoms differ, the largest is given. An NQR line leaves out the hyperfine field of that order, which would split it.", "The remaining notes are on the crystal's structure and ground state.", "r²SCAN puts the magnetic metals Cr, Fe and Co too low in energy beside many of their compounds, so one that has been made can seem unstable, most of all where that element is among its competing phases.", "r²SCAN can give a metal moments that are too large, or that the real one lacks, and can choose the wrong order."], "caution": "Some of these results are doubtful; see the notes after them.", "values": {"sites": {"V1": {"Vzz_1e21_V_per_m2": -1.07, "asymmetry": 0.0, "Vzz_axis": "along c (along its bonds to Cr and V)", "isotope": "51V", "quadrupole_coupling_size_MHz": 1.34, "highest_NQR_line_MHz": 0.287}, "V2": {"Vzz_1e21_V_per_m2": -1.19, "asymmetry": 0.0, "Vzz_axis": "along c (towards a neighbouring V)", "isotope": "51V", "quadrupole_coupling_size_MHz": 1.5, "highest_NQR_line_MHz": 0.321}, "Cr1": {"Vzz_1e21_V_per_m2": 0.2, "asymmetry": 0.0, "isotope": "53Cr", "quadrupole_coupling_size_MHz": 0.726, "highest_NQR_line_MHz": 0.363}, "Cr2": {"Vzz_1e21_V_per_m2": -0.81, "asymmetry": 0.0, "isotope": "53Cr", "quadrupole_coupling_size_MHz": 2.93, "highest_NQR_line_MHz": 1.46}}}, "structure": {"cell": {"a": 4.081, "c": 18.394}, "sites": [["V", "6c", 0, 0, 0.2871], ["V", "6c", 0, 0, 0.4288], ["Cr", "3a", 0, 0, 0], ["Cr", "6c", 0, 0, 0.1422]], "relaxed_in": "r²SCAN", "starting_structure": "a calculated one from the Alexandria database"}, "ground_state": {"method": "r²SCAN", "program": "dft", "energy_above_hull_meV_per_atom": 56, "magnetic_order": "antiferromagnetic"}, "notes_on_the_results": {"notes": ["By Löwdin's projections, V1's d orbitals hold 4.01 electrons, and dxy + dx²−y² − (dxz + dyz)/2 − dz² is +0.02, with z along the axis of Vzz; V2's d orbitals hold 4.02 electrons, and dxy + dx²−y² − (dxz + dyz)/2 − dz² is +0.01, with z along the axis of Vzz. These counts move charge from anions to cations, so they compare only between sites with like neighbours, and to about 0.03 electron. A positive imbalance makes Vzz more positive, but uneven p orbitals, which aren't counted, often outweigh it.", "At Cr1 and Cr2, a coarser mesh of k-points may change the gradient by up to a quarter, or by 0.04 × 10²¹ V/m² where it is small.", "The remaining notes are on the crystal's structure and ground state.", "Another structure of this formula, one from Alexandria in space group Cm, lies 13 meV per atom below the crystal."]}, "run_times": {"this_property": ["r²SCAN single point with electric field gradients, 2 runs (7 atoms, spin-polarised): 83 s (2,560 k-points) and 2.0 min (5,324 k-points) on 16 vCPUs (AMD EPYC).", "r²SCAN single point (7 atoms, 1,323 k-points, spin-polarised): 41 s on 16 vCPUs (AMD EPYC).", "Together these used 66 vCPU-minutes."]}}